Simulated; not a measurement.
{"formula": "CaZnOS", "space_group": "P6_3mc", "property": "relaxed structure and ground state", "method": {"name": "rev-vdW-DF2", "program": "VASP 6.6.1", "in_general": "The crystal is relaxed with density functional theory in VASP, a plane-wave PAW code, using rev-vdW-DF2, a nonlocal van der Waals functional, with spin. DFT starts from a learned potential's guess (PET-MAD or PET-OMat) where that lies near the starting structure, and from the starting structure too where the guess goes far. A few collinear magnetic orders are tried wherever a moment survives, and the relaxation keeps the starting symmetry unless such an order lowers it. All this is at 0 K, for perfectly ordered crystals, without zero-point energy, spin–orbit coupling or a Hubbard U. VASP gives the energies, forces and stresses, and our own optimiser moves the atoms and the cell, with the stress corrected for the finite cutoff."}, "structure": {"cell": {"a": 3.748, "c": 11.357}, "sites": [["Ca", "2b", "1/3", "2/3", 0], ["Zn", "2a", 0, 0, 0.2295], ["O", "2a", 0, 0, 0.0613], ["S", "2b", "1/3", "2/3", 0.3132]], "relaxed_in": "rev-vdW-DF2", "starting_structure": "a calculated one from the Materials Project", "before_relaxation": {"space_group": "P6_3mc", "cell": {"a": 3.779, "c": 11.515}, "sites": [["Ca", "2b", "1/3", "2/3", 0], ["Zn", "2a", 0, 0, 0.2287], ["O", "2a", 0, 0, 0.0609], ["S", "2b", "1/3", "2/3", 0.3107]]}}, "values": {"volume_Å3_per_atom": 17.27, "density_g_per_cm3": 3.69, "formation_energy_eV_per_atom": -2.001, "band_gap_eV": 2.72, "least_direct_gap_eV": 2.72, "magnetic_order": "none"}, "notes_on_the_results": {"notes": ["Relaxed CaZnOS: space group P6_3mc, 8 atoms in the primitive cell, 17.27 Å³ per atom, 3.69 g/cm³", "Neighbours: Ca has 3 O at 2.27 Å and 3 S at 3.03 Å [CaO₃S₃ octahedron, angles 76 to 111°; 1 more S at 3.56 Å]. Zn has 1 O at 1.91 Å and 3 S at 2.36 Å [ZnOS₃ tetrahedron, angles 105 to 114°]. O has 1 Zn at 1.91 Å and 3 Ca at 2.27 Å. S has 3 Zn at 2.36 Å and 3 Ca at 3.03 Å. The shortest Ca–Zn distance is 3.39 Å, Ca–Ca 3.75 Å and Zn–Zn 3.75 Å.", "Formation energy: −2.001 eV per atom, from fcc Ca (space group Fm-3m), hcp Zn (space group P6_3/mmc), O₂ molecules and orthorhombic S₈ (space group Fddd).", "Magnetism: no moments survive from a start with parallel spins.", "Band gap (rev-vdW-DF2): 2.72 eV, direct, at Γ."]}, "run_times": {"this_calculation": ["VASP, rev-vdW-DF2 single point, 2 runs (8 atoms): 35 s (50 k-points, spin-polarised, light settings) and 47 s (192 k-points) on 16 vCPUs (AMD EPYC).", "The learned potential PET-OMat, finite-difference Hessian to precondition DFT's relaxation (8 atoms): 7 s on 4 vCPUs (Intel Xeon).", "VASP, rev-vdW-DF2 relaxation (8 atoms, 50 k-points, 3 steps): 77 s on 16 vCPUs (AMD EPYC).", "VASP, rev-vdW-DF2 single point with band energies (8 atoms, 72 k-points, bands at 66 k-points): 61 s on 16 vCPUs (AMD EPYC).", "Together these used 59 vCPU-minutes."]}}